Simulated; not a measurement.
{"formula": "AgCu2SiS4", "space_group": "I-42m", "property": "plasma frequency and Fermi velocity", "method": {"name": "r²SCAN", "program": "The DFT code and BoltzTraP2 26.3.1", "known_error": "In our tests on 28 metals, its plasma frequencies missed the measured ones by 13% in the median and were mostly too high, most of all in the magnets Fe and FeSn, at 1.7 and 2.6 times the measured."}, "notes": ["BoltzTraP2 interpolated the bands from 153 irreducible k-points. The sums over the Fermi surface are at 300 K, without spin–orbit coupling. The plasma frequency is Drude's, unscreened. All electrons are taken to have one mean free path λ, which isn't calculated. Correlations that make electrons heavier are left out.", "These are the figures of the magnetic order that is given, and can change much with that order."], "caution": "The crystal's structure or ground state is in some doubt; see the notes after the results.", "structure": {"cell": {"a": 5.475, "c": 9.971}, "sites": [["Ag", "2a", 0, 0, 0], ["Cu", "4d", 0, 0.5, 0.25], ["Si", "2b", 0, 0, 0.5], ["S", "8i", 0.2209, 0.2209, 0.3709]], "relaxed_in": "r²SCAN", "starting_structure": "a calculated one from the Alexandria database"}, "values": {"plasma_frequency_eV": 1.95, "rms_fermi_velocity_1e5_m_per_s": 1.85, "resistivity_times_mean_free_path_1e-16_ohm_m2": 26.8, "lowest_plasma_frequency_eV": 1.75, "highest_plasma_frequency_eV": 2.05, "resistivity_times_mean_free_path_along_best_axis_1e-16_ohm_m2": 24.4, "resistivity_times_mean_free_path_along_worst_axis_1e-16_ohm_m2": 33.5, "spin_polarisation_of_current_percent": -43}, "ground_state": {"method": "r²SCAN", "program": "dft", "energy_above_hull_meV_per_atom": 7, "magnetic_order": "ferromagnetic", "kind_of_order_is_decided_in_this_method": false}, "notes_on_the_results": {"notes": ["The plasma frequency is 2.05 eV in the ab plane and 1.75 along c, with a root mean square of 1.95.", "The resistivity times λ is 24.4 × 10⁻¹⁶ Ω m² in the ab plane and 33.5 along c, with a harmonic mean of 26.8.", "The mean plasma frequency is 1.04 eV for the majority spin and 1.65 eV for the minority spin, which add in squares. In these sums the two spins have 0.27 and 0.53 states per eV and atom, with root-mean-square velocities of 1.70 and 1.92 × 10⁵ m/s. With one relaxation time, the current's spin polarisation is 43%, in favour of the minority spin.", "The remaining notes are on the crystal's structure and ground state.", "The magnetic order is undecided, since the lowest states are too close to rank with confidence. DFT often gives a metal weak moments that the real one lacks, so this one's may not be real."]}, "run_times": {"this_property": ["r²SCAN single point with band energies, 3 runs (8 atoms, 600 k-points, spin-polarised): from 14 s (bands at 66 k-points) to 31 s (bands at 320 k-points) on 16 vCPUs (AMD EPYC), summing to 63 s.", "BoltzTraP2, band interpolation and Boltzmann transport, 2 runs (8 atoms, 7 bands): 4 s (66 irreducible k-points) and 4 s (153 irreducible k-points) on 4 vCPUs (AMD EPYC).", "Together these used 17 vCPU-minutes."]}}